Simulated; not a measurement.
{"formula": "CaIrZnSn", "space_group": "Cmc2_1", "property": "plasma frequency and Fermi velocity", "method": {"name": "r²SCAN", "program": "The DFT code and BoltzTraP2 26.3.1", "known_error": "In our tests on 28 metals, its plasma frequencies missed the measured ones by 13% in the median and were mostly too high, most of all in the magnets Fe and FeSn, at 1.7 and 2.6 times the measured."}, "notes": ["BoltzTraP2 interpolated the bands from 1475 irreducible k-points. The sums over the Fermi surface are at 300 K, without spin–orbit coupling. The plasma frequency is Drude's, unscreened. All electrons are taken to have one mean free path λ, which isn't calculated. Correlations that make electrons heavier are left out."], "values": {"plasma_frequency_eV": 4.26, "rms_fermi_velocity_1e5_m_per_s": 5.79, "resistivity_times_mean_free_path_1e-16_ohm_m2": 17.3, "lowest_plasma_frequency_eV": 2.54, "highest_plasma_frequency_eV": 5.08, "resistivity_times_mean_free_path_along_best_axis_1e-16_ohm_m2": 13.5, "resistivity_times_mean_free_path_along_worst_axis_1e-16_ohm_m2": 38.5}, "structure": {"cell": {"a": 4.32, "b": 10.363, "c": 7.308}, "sites": [["Ca", "4a", 0, 0.0699, 0], ["Ir", "4a", 0, 0.2124, 0.4893], ["Zn", "4a", 0, 0.3436, 0.796], ["Sn", "4a", 0, 0.3585, 0.1872]], "relaxed_in": "r²SCAN", "starting_structure": "a calculated one from the Open Quantum Materials Database"}, "ground_state": {"method": "r²SCAN", "program": "dft", "energy_above_hull_meV_per_atom": 23, "magnetic_order": "none"}, "notes_on_the_results": {"notes": ["The plasma frequency is 5.08 eV along c, 4.70 along a and 2.54 along b, with a root mean square of 4.26. On their own k-mesh, these sums have 0.42 states per eV and atom at the Fermi level.", "The resistivity times λ is 13.5 × 10⁻¹⁶ Ω m² along c, 13.6 along a and 38.5 along b, with a harmonic mean of 17.3."]}, "run_times": {"this_property": ["r²SCAN single point with band energies (8 atoms, 288 k-points, bands at 102 k-points): 38 s on 4 vCPUs (AMD EPYC).", "r²SCAN single point with band energies, 6 runs (8 atoms, 288 k-points): from 19 s (bands at 228 k-points) to 68 s (bands at 1,475 k-points) on 16 vCPUs (AMD EPYC), summing to 3.0 min.", "BoltzTraP2, band interpolation and Boltzmann transport, 4 runs (8 atoms, 6 bands): from 6 s (102 irreducible k-points) to 23 s (1,475 irreducible k-points) on 4 vCPUs (AMD EPYC), summing to 46 s.", "Together these used 54 vCPU-minutes."]}}